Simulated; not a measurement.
{"material": "amorphous Sb₁₇Te₈₃", "family": "chalcogenide glasses", "design": {"Ge": 0, "As": 0, "Sb": 17, "Si": 0, "Ga": 0, "chalcogens": {"Te": 100}}, "nominal_atomic_percent": {"Sb": 17, "Te": 83.0}, "method": "One small cell of this glass, which a learned potential quenched from the melt. r²SCAN-D3 in the DFT code relaxed the atoms without spin, in a cell whose volume the potential had set, and HSE06 was run on the result. A gap lies between a cell's highest filled and lowest empty levels at Γ. The gap without tail states leaves about four orbitals per hundred atoms out of each band. The formation energy is from the elements' crystals, with no correction. The quench is many orders of magnitude faster than any real melt's, and the glass has no hydrogen or pores, so a deposited film may be denser or lighter. This composition may crystallise or unmix when it is really melted. In tests r²SCAN-D3 lowered the potential's resting cells by 20 to 75 meV/atom, so the potential's structures are approximate. No glass with Sb and without Ge was compared with measurements. In such selenides this potential has given Sb four Se at 2.72 Å, where measured Ge–Ga–Sb–Se glasses have three at 2.58 Å, so this network may be its artefact.", "check_against_measurements": "None of these values has been checked against measurements.", "atoms_in_the_cell": {"Sb": 14, "Te": 68}, "shows_crystalline_order": false, "formation_energy_ev_per_atom": 0.054, "r2scan_gap_ev": 0.448, "r2scan_gap_without_tail_states_ev": 0.824, "hse06_gap_ev": 0.695, "hse06_gap_without_tail_states_ev": 1.093, "relaxation": {"converged": true, "steps": 44, "energy_change_ev": -5.767, "largest_force_left_ev_per_angstrom": 0.059}, "structure_from_the_learned_potential": {"cubic_cell_side_angstrom": 14.167, "positions_angstrom": {"Sb": [[3.286, 12.18, 12.031], [6.728, 4.196, 7.784], [12.587, 9.322, 10.329], [7.735, 12.096, 13.579], [0.981, 5.032, 4.383], [9.635, 2.616, 4.623], [8.303, 6.375, 0.465], [4.559, 5.653, 2.415], [9.599, 14.095, 8.716], [0.7, 0.827, 13.663], [10.285, 6.92, 7.768], [11.107, 0.159, 11.598], [5.639, 8.306, 12.468], [3.762, 12.933, 4.827]], "Te": [[3.962, 9.75, 7.894], [3.538, 2.776, 10.583], [11.363, 6.7, 10.475], [6.987, 9.154, 1.069], [0.823, 1.394, 10.356], [9.563, 3.543, 7.616], [6.253, 8.189, 6.424], [6.769, 4.502, 3.831], [4.218, 2.102, 5.003], [5.175, 13.448, 1.215], [1.642, 11.172, 8.861], [5.888, 1.506, 7.289], [9.479, 12.274, 1.807], [6.295, 12.099, 3.601], [8.507, 7.603, 12.082], [13.252, 5.707, 6.463], [13.764, 8.888, 13.432], [12.294, 13.503, 7.41], [0.63, 7.463, 2.95], [5.717, 5.228, 13.986], [10.971, 8.005, 1.9], [2.694, 2.809, 2.221], [6.981, 0.391, 10.132], [11.041, 12.761, 4.877], [9.043, 11.31, 9.124], [2.569, 10.427, 4.228], [6.524, 3.921, 10.626], [14.067, 11.361, 4.381], [13.342, 12.829, 10.298], [1.35, 0.297, 2.276], [13.011, 3.084, 7.405], [9.889, 4.031, 13.768], [12.205, 1.524, 3.977], [6.255, 1.893, 2.407], [5.195, 8.42, 3.032], [10.032, 11.225, 11.888], [7.673, 10.934, 6.13], [3.205, 4.774, 7.975], [1.14, 3.978, 0.101], [12.054, 0.652, 0.112], [1.702, 2.48, 6.625], [7.674, 7.648, 8.836], [12.365, 2.732, 10.933], [2.754, 8.385, 13.495], [11.4, 10.547, 0.583], [0.87, 13.896, 5.735], [5.121, 12.304, 7.46], [13.424, 8.566, 5.133], [10.616, 5.205, 3.46], [8.93, 1.514, 1.849], [3.251, 6.352, 5.657], [12.832, 3.757, 2.308], [9.64, 9.585, 4.35], [8.46, 6.992, 4.761], [5.899, 10.949, 11.209], [8.071, 0.685, 12.758], [0.224, 5.624, 10.655], [11.489, 9.598, 7.6], [2.83, 5.372, 11.984], [3.468, 10.93, 0.464], [0.323, 12.154, 12.935], [4.44, 6.973, 10.1], [4.039, 0.665, 12.933], [12.372, 6.542, 14.018], [9.482, 3.828, 10.989], [3.003, 13.724, 9.074], [0.853, 8.121, 9.493], [8.625, 14.05, 5.745]]}}, "structure_relaxed_by_dft": {"cubic_cell_side_angstrom": 14.167, "positions_angstrom": {"Sb": [[3.271, 11.689, 12.144], [6.455, 4.475, 7.786], [12.996, 9.4, 10.671], [7.627, 12.175, 13.723], [1.061, 4.847, 4.386], [9.597, 2.827, 4.219], [8.519, 6.638, 0.791], [4.717, 5.49, 2.506], [9.065, 0.886, 8.612], [1.064, 0.726, 13.337], [10.653, 7.576, 7.692], [10.983, 14.025, 11.537], [5.984, 8.292, 12.727], [3.665, 12.818, 5.129]], "Te": [[4.248, 9.43, 7.249], [3.149, 3.229, 11.1], [11.771, 6.777, 10.176], [7.106, 9.104, 1.419], [0.995, 1.349, 10.574], [9.204, 3.721, 7.921], [6.686, 8.074, 6.296], [6.681, 4.547, 4.295], [3.818, 2.079, 4.834], [5.249, 13.308, 1.293], [1.526, 11.467, 8.087], [5.431, 1.807, 7.451], [9.172, 12.329, 2.582], [6.111, 12.039, 3.679], [8.749, 7.647, 12.295], [13.083, 5.52, 6.194], [0.003, 8.463, 13.263], [12.328, 13.873, 7.703], [0.412, 7.122, 2.76], [6.061, 5.294, 14.15], [11.102, 8.886, 1.448], [2.362, 1.965, 2.322], [6.675, 0.816, 10.21], [10.306, 13.044, 5.069], [9.229, 11.326, 9.484], [2.368, 10.26, 4.636], [6.094, 4.747, 10.682], [14.009, 10.846, 3.349], [13.391, 12.742, 10.43], [1.905, 13.447, 2.802], [12.537, 2.465, 8.011], [10.318, 3.993, 13.915], [11.896, 1.142, 4.055], [5.924, 1.834, 2.118], [4.958, 8.269, 3.007], [10.238, 11.281, 12.24], [7.993, 10.494, 5.855], [2.881, 4.732, 7.779], [0.537, 4.501, 13.962], [11.954, 0.57, 14.084], [1.477, 2.079, 6.452], [8.088, 7.586, 8.831], [12.38, 2.745, 10.828], [2.815, 8.416, 13.509], [11.517, 11.976, 1.024], [0.469, 13.712, 5.525], [5.671, 11.834, 7.587], [13.563, 8.505, 4.889], [11.148, 4.995, 3.264], [8.638, 1.912, 1.646], [3.191, 6.601, 5.778], [13.369, 3.342, 2.576], [10.598, 9.031, 4.131], [8.67, 6.681, 4.364], [6.21, 11.038, 11.542], [7.956, 0.665, 12.715], [0.305, 5.642, 8.752], [11.404, 10.377, 8.05], [1.816, 5.605, 11.65], [3.318, 10.765, 0.722], [0.359, 12.081, 13.039], [4.908, 7.185, 10.14], [3.93, 0.234, 12.708], [12.338, 5.986, 13.823], [9.631, 3.761, 11.177], [3.496, 13.083, 9.166], [1.21, 8.929, 9.22], [7.668, 0.347, 6.189]]}}, "run_times": ["a learned potential's quench at 0.5 K/ps in LAMMPS, 4 melts to a run, 4 runs (400 atoms): 4,263 to 4,365 s each on 4 vCPUs (AMD EPYC).", "a learned potential's quench of 6 small cells in LAMMPS (81 atoms): 247 s on 4 vCPUs (AMD EPYC).", "r²SCAN-D3 relaxation, 6 runs (81 to 82 atoms): 382 to 2,061 s each on 16 vCPUs (Intel Xeon).", "r²SCAN-D3 single point, 6 runs (81 to 82 atoms): 47 to 91 s each on 16 vCPUs (Intel Xeon).", "HSE06 single point, 6 runs (81 to 82 atoms): 503 to 1,131 s each on 16 vCPUs (Intel Xeon)."]}